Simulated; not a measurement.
{"series": "Loss of NMe2 from Sn(NMe2)ₙ(NH2)₄₋ₙ as a radical, in the gas", "what_changes": "the number of NMe2 ligands, n", "about": "These values are gathered from the members' own records, and the series may have further members that aren't given here. A pair of members is compared in the methods that have both. The methods disagree on it if two put it in opposite orders, each by more than any stated margin, and it's otherwise too close to tell if one is within that margin. Signs are counted likewise. A percentage is null where the mean size is within the margin. Agreement between methods doesn't show that they're right.", "quantities": [{"quantity": "the reaction's enthalpy at 298 K, in kJ/mol", "methods_and_checks": ["Single points, in Gaussian bases, on PBE0-D3(BJ) structures, with shared vibrational and spin–orbit terms. CCSD(T) is in a triple-zeta basis, with MP2's correction to quadruple zeta. A member may never have been made. The check that follows covers only the members that are marked as within it. On 36 measured main-group bond enthalpies (nearly all to H, halogens or alkyls, and none of them to Ga or In), ωB97M-V is off by a mean of 10 kJ/mol (3.1%), and passes the marks that were set beforehand."], "members": [{"member": "Sn(NH2)3(NMe2)", "ωB97M-V": 245.3, "PBE0-D3(BJ)": 227.1, "r²SCAN-D4": 205.9, "ωB97M(2)": 256.1, "CCSD(T)": 256.5}, {"member": "Sn(NH2)2(NMe2)2", "ωB97M-V": 242.1, "PBE0-D3(BJ)": 219.8, "r²SCAN-D4": 194.7, "ωB97M(2)": 251.2, "CCSD(T)": 251.1}, {"member": "Sn(NH2)(NMe2)3", "ωB97M-V": 240.0, "PBE0-D3(BJ)": 214.9, "r²SCAN-D4": 186.2, "ωB97M(2)": 247.3, "CCSD(T)": 246.9}, {"member": "Sn(NMe2)4", "ωB97M-V": 238.3, "PBE0-D3(BJ)": 210.8, "r²SCAN-D4": 179.6, "ωB97M(2)": 243.9, "CCSD(T)": 243.3}], "agreement": {"margin": 4.0, "all methods": {"on_each_member's_sign": {"agree": 4, "disagree": 0}, "on_each_pair's_order": {"agree": 2, "disagree": 0, "too_close_to_tell": 4}}, "PBE0-D3(BJ) against ωB97M-V": {"on_each_member's_sign": {"agree": 4, "disagree": 0}, "on_each_pair's_order": {"agree": 2, "disagree": 0, "too_close_to_tell": 4}, "mean_difference": -23.3, "mean_absolute_difference_as_percent_of_the_mean_size": 9.6, "mean_absolute_difference_in_changes_between_members_as_percent_of_their_mean_size": null}, "r²SCAN-D4 against ωB97M-V": {"on_each_member's_sign": {"agree": 4, "disagree": 0}, "on_each_pair's_order": {"agree": 2, "disagree": 0, "too_close_to_tell": 4}, "mean_difference": -49.8, "mean_absolute_difference_as_percent_of_the_mean_size": 20.6, "mean_absolute_difference_in_changes_between_members_as_percent_of_their_mean_size": null}, "ωB97M(2) against ωB97M-V": {"on_each_member's_sign": {"agree": 4, "disagree": 0}, "on_each_pair's_order": {"agree": 2, "disagree": 0, "too_close_to_tell": 4}, "mean_difference": 8.2, "mean_absolute_difference_as_percent_of_the_mean_size": 3.4, "mean_absolute_difference_in_changes_between_members_as_percent_of_their_mean_size": null}, "CCSD(T) against ωB97M-V": {"on_each_member's_sign": {"agree": 4, "disagree": 0}, "on_each_pair's_order": {"agree": 2, "disagree": 0, "too_close_to_tell": 4}, "mean_difference": 8.02, "mean_absolute_difference_as_percent_of_the_mean_size": 3.3, "mean_absolute_difference_in_changes_between_members_as_percent_of_their_mean_size": null}}}, {"quantity": "the length of the bond that breaks, in Å", "methods_and_checks": ["Relaxed in PBE0-D3(BJ), in the DFT code. On 33 measured gas-phase bond lengths, PBE0-D3(BJ) is off by a mean of 0.009 Å (0.5%), and passes the marks that were set beforehand."], "members": [{"member": "Sn(NH2)3(NMe2)", "PBE0-D3(BJ)": 2.017}, {"member": "Sn(NH2)2(NMe2)2", "PBE0-D3(BJ)": 2.018}, {"member": "Sn(NH2)(NMe2)3", "PBE0-D3(BJ)": 2.02}, {"member": "Sn(NMe2)4", "PBE0-D3(BJ)": 2.023}]}]}